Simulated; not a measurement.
{"formula": "Li3PaU2Se6", "space_group": "C2/m", "property": "orbital make-up of the electronic states", "method": {"name": "r²SCAN, with Löwdin's projections of the states", "program": "our DFT code", "known_error": "In our tests on 61 crystals, our DFT code and VASP agreed within 0.05 eV on a centre and 1 point on a share nine times in ten, but another choice of orbitals often changes a share by 10 to 60% of itself, and typically moves a centre by 0.1 eV, or by 0.3 for an early metal's d and 0.7 for a metal's p."}, "notes": ["Our DFT code projects the states on free atoms' orbitals, made orthogonal by Löwdin's method, and our own script averages over energy, so counts and shares are approximate.", "A shell's centre is the mean energy of the middle 80% of its filled states, over all its element's atoms, and its marks are the means around their 10% and 90% points. Its count includes its share of the bonds, so a formally empty shell has one too.", "Energies are from the Fermi level, and states are counted down to −12 eV, or −17 for Pa 6d, U 6d and Se 4p. A shell may have gaps between its marks, so its centre is a mean and needn't be a level. Weight in a distant band can pull a mark far out, and the centre too.", "In reality the 5f states of Pa and U are much changed by spin–orbit coupling and by correlation, which are left out, so their figures are only a rough guide.", "Densities of states are of both spins, and are converged to about 5%, except beside narrow peaks and in dips. Those at the Fermi level are averaged over about 0.1 eV, so beside a steep edge they take in its tail.", "The rest of the states lies in shells that aren't named, such as most elements' outer s, or in no orbital, as between the atoms. Most metals' empty p shells aren't projected on, so their neighbours' counts and shares take in part of that weight.", "The d shells of Pa and U are wide enough to take in part of the neighbours' states, so their weight in the filled states and at the Fermi level can be too high.", "These states are calculated without spin–orbit coupling, which would split Se 4p.", "The remaining notes are on the crystal's structure and ground state.", "Few compounds of Pa have been made, so a missing competing phase is likelier than usual.", "A partly filled 5f shell has several states in r²SCAN, and a calculation can end in one that is up to 0.1 eV per atom above the lowest, with another gap and another ranking of the magnetic orders.", "The ground state's moments on protactinium and uranium are the spins alone, without the orbital moments that spin–orbit coupling brings. The real moments on protactinium and uranium, and their order, may be quite different, or they may vanish.", "r²SCAN puts the filled 5f levels of protactinium and uranium too high and the empty ones too low, which can close a gap.", "r²SCAN can give a metal moments that are too large, or that the real one lacks, and can choose the wrong order."], "values": {"filled_shells": {"Pa 6d": {"electrons_per_atom": 2.5, "centre_eV": null, "lower_mark_eV": null, "upper_mark_eV": -1.1}, "Pa 5f": {"electrons_per_atom": 1.8, "centre_eV": -1.21, "lower_mark_eV": -3.7, "upper_mark_eV": -0.1}, "U 6d": {"electrons_per_atom": 2.3, "centre_eV": null, "lower_mark_eV": null, "upper_mark_eV": -0.5}, "U 5f": {"electrons_per_atom": 3.0, "centre_eV": -1.01, "lower_mark_eV": -2.9, "upper_mark_eV": -0.6}, "Se 4p": {"electrons_per_atom": 4.6, "centre_eV": -3.86, "lower_mark_eV": -5.2, "upper_mark_eV": -2.8}}, "states_at_the_fermi_level_per_eV_per_atom": 0.41, "shares_at_the_fermi_level_percent": {"Pa 5f": 47, "U 5f": 20, "U 6d": 18, "Se 4p": 7, "Pa 6d": 4, "the rest": 3}, "states_at_the_fermi_level_per_eV_per_atom_of_its_element": {"Pa 6d": 0.22, "Pa 5f": 2.32, "U 6d": 0.45, "U 5f": 0.49, "Se 4p": 0.059}}, "structure": {"cell": {"a": 7.046, "b": 12.209, "c": 7.069, "beta": 109.42}, "sites": [["Li", "2a", 0, 0, 0], ["Li", "4g", 0, 0.3331, 0], ["Pa", "2d", 0, 0.5, 0.5], ["U", "4h", 0, 0.167, 0.5], ["Se", "4i", 0.2578, 0, 0.7607], ["Se", "8j", 0.2481, 0.1643, 0.2377]], "relaxed_in": "r²SCAN", "starting_structure": "a calculated one from the Alexandria database"}, "ground_state": {"method": "r²SCAN", "program": "our DFT code", "energy_above_hull_meV_per_atom": 25, "magnetic_order": "antiferromagnetic"}, "notes_on_the_results": {"notes": ["Part of Pa 6d lies far down, among the s bands, which pull its lower mark down to −12.9 eV, and can pull its centre too, which comes out at −4.78 eV, so neither is given as a value.", "Part of U 6d lies far down, among the s bands, which pull its lower mark down to −12.5 eV, and can pull its centre too, which comes out at −4.44 eV, so neither is given as a value.", "Within 1.5 eV of the Fermi level the density of states, per eV and atom and averaged over about 0.1 eV, is highest (2.13) at +1.30 eV. Unaveraged, it is under 0.002, as in a gap or a very light band, from about −2.52 to −1.07 eV."]}, "run_times": {"this_property": ["Our DFT code, r²SCAN single point with density of states (24 atoms, 108 k-points, 605-point k-mesh for the density of states, spin-polarised): 14 min on 16 vCPUs (AMD EPYC)."]}}